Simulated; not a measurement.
{"formula": "CdSbP", "space_group": "C2", "property": "point defect", "of": {"defect": "P vacancy"}, "method": {"name": "r²SCAN+rVV10 supercell at one k-point, searched from several starting structures in PBEsol, corrected for its size, and set against HSE06's band edges", "program": "VASP 6.6.1, with our DFT code for the band edges and the permittivity, and pydefect 0.10.1 for the correction"}, "notes": ["Charges from +3 to −1 were calculated, in a supercell of 48 atoms whose images lie 11.5 Å apart. There, at one mean-value k-point, away from Γ, VASP relaxed 14 defect structures with PBEsol, and then, with r²SCAN+rVV10, the best at each charge that the defect held. A relaxation stops, often at its first step in the second functional, once it is predicted to gain under 4 meV more in the first or 8 meV in the second, and that gain is counted. One that runs out of steps may have up to 50 meV left. The size correction (after Kumagai and Oba) uses a static permittivity of 19 to 24 by axis.", "Only the nearest neighbours are listed, so longer bonds may be left out."], "caution": "Some of these results are doubtful; see the notes after them.", "structure": {"cell": {"a": 4.75, "b": 11.494, "c": 6.212, "beta": 111.72}, "sites": [["Cd", "2a", 0, 0, 0], ["Cd", "2b", 0, 0.3053, 0.5], ["Sb", "4c", 0.0273, 0.6653, 0.7815], ["P", "4c", 0.1934, 0.358, 0.1681]], "relaxed_in": "r²SCAN+rVV10", "starting_structure": "a calculated one from the Alexandria database"}, "values": {"host_band_gap_eV": 0.71, "stable_charges": [1, 0], "transition_levels": [{"charges": "+1/0", "above_valence_band_eV": 0.7, "below_conduction_band_eV": 0.01, "kind": "shallow donor"}], "formation_energy_with_fermi_level_at_valence_band_top_eV": {"+1": 0.69, "0": 1.39, "-1": 2.45}, "formation_energy_with_fermi_level_in_mid_gap_eV": 1.04, "growth_for_these_energies": {"favours_the_defect": "most", "chemical_potentials_from_elements_at_0_K_eV": {"P": -0.18}, "in_equilibrium_with": ["the phases into which the crystal would decompose, in its place", "elemental Sb", "solid CdP₂ from the Materials Project", "solid CdSb from the Materials Project"]}}, "ground_state": {"method": "r²SCAN+rVV10", "program": "our DFT code", "energy_above_hull_meV_per_atom": 64, "magnetic_order": "none"}, "repeats": [{"of": "the study of a defect", "report": ["With r²SCAN+rVV10, our DFT code recomputed the charge states that are stable or nearly so, on VASP's structures, with its own PAW files and elemental energies. The conditions of growth, the permittivity and HSE06's shift of the band edges weren't recomputed. Our DFT code's orbitals weren't examined, so VASP's runs decide which states count, and which of them move with a band edge. VASP's values are in brackets. Counting from the valence-band top, it has (+1/0) shallow, under 0.01 eV from the conduction-band bottom by a hydrogen-like model (shallow, under 0.01 eV from the conduction-band bottom by a hydrogen-like model). The defect's formation energy in mid-gap is 1.03 eV (1.04 eV). A shallow level comes from our DFT code's own mass, but the search for a deeper state wasn't repeated.", "VASP finds no acceptor level, and the states that our DFT code repeated give none. A shallow level is a hydrogen-like estimate from our DFT code's own mass, and the search for a deeper state wasn't repeated."], "run_times": {"this_calculation": ["Our DFT code, r²SCAN+rVV10 single point, 2 runs (1 k-point): 31 s (47 atoms, charged cell) and 41 s (48 atoms) on 4 vCPUs.", "pydefect, finite-size charge corrections: 3 s on 4 vCPUs (AMD EPYC).", "Our DFT code, r²SCAN+rVV10 single point with band energies, 2 runs (6 atoms, 180 k-points): 20 s (bands at 4 k-points) and 20 s (bands at 26 k-points) on 4 vCPUs (Intel Xeon).", "Together these used 7.7 vCPU-minutes."]}}], "notes_on_the_results": {"notes": ["Aligned by the mean electrostatic potential, HSE06's valence-band top lies 0.14 eV below r²SCAN+rVV10's, and its conduction-band bottom 0.13 eV above r²SCAN+rVV10's, whose gap is 0.45 eV with the supercell's settings. These values leave out spin–orbit coupling, which hardly changes the ground state's gap. Unless it is said below, a deep level stays put while those edges move, so its depth changes by that edge's shift.", "The level (+1/0) is shallow: no deeper state of its electron was found by a search that began in PBEsol, and a hydrogen-like model with a calculated band mass of 0.24 free-electron masses binds it by under 0.01 eV. No negative state was found to be stable in the gap (though the crossing (+1/−1) lies only 0.17 eV inside the conduction band).", "At a charge of +1, one Sb atom nearby moves 1.0 Å towards the site, and then has 1 P at 2.62 Å, 1 Sb at 2.87 Å and 2 Cd at 2.98 to 3.11 Å.", "At a charge of −1 it or the atoms near it can rearrange, but the best such structure that was found misses being stable by 0.34 eV where it comes nearest: its nearest P (at first 2.21 Å away) moves about 0.15 Å inwards, its nearest Sb (at first 2.54 Å away) moves about 0.3 Å inwards, and its 2 nearest Cd (at first 2.62 to 2.65 Å away) move by up to 0.2 Å outwards and 0.1 Å inwards.", "These energies put the crystal 64 meV per atom above its competing phases of other formulas, so it is taken as level with them, which narrows the chemical potentials' range or fixes them.", "No growth is in equilibrium with so unstable a crystal. Its own atoms' chemical potentials are on average 0.06 eV higher than those that are used, and one element's may be many times that, which would shift the formation energies, but not the levels.", "The remaining notes are on the crystal's structure and ground state.", "In r²SCAN+rVV10, a gap as narrow as this crystal's is often half the real one, or less."], "on_the_method": {"known_error": "This sort of defect wasn't checked systematically, but donors' levels deeper than 0.1 eV were 0.4 eV from measured ones on average, and anion vacancies' 0.6 eV; formation energies were 0.5 eV off for Schottky and Frenkel pairs, nearly all in halides, and a like calculation of neutral oxygen vacancies was 0.8 eV off."}}, "run_times": {"this_property": ["Our DFT code, r²SCAN single point, 2 runs (6 atoms): 9 s (60 k-points) and 45 s (240 k-points) on 4 vCPUs.", "Our DFT code, r²SCAN single point with band energies, 4 runs (6 atoms, 160 k-points): from 8 s (bands at 20 k-points) to 34 s (bands at 244 k-points) on 4 vCPUs (Intel Xeon), summing to 75 s.", "Our DFT code, HSE06 single point with band energies (6 atoms, 108 k-points, bands at 7 k-points): 2.8 min on 16 vCPUs (Intel Xeon).", "Our DFT code, r²SCAN single point with band energies (6 atoms, 180 k-points, bands at 4 k-points): 12 s on 4 vCPUs (Intel Xeon).", "Our DFT code, r²SCAN DFPT Γ-point phonons, permittivity and Born charges with their ground state (6 atoms, 160 k-points, 1,089-point k-mesh for the density and further k-points of its own for the field's response): 6.4 min on 16 vCPUs (Intel Xeon).", "pydefect, finite-size charge corrections, 13 runs: 2 to 3 s each on 4 vCPUs (Intel Xeon), summing to 27 s.", "Its runs, timed or not, include those on the perfect crystal, and any on an element, but not those behind its hull of competing phases."]}}